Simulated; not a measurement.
{"formula": "BN", "space_group": "F-43m", "property": "the elastic constants, and the bulk, shear and Young's moduli, in a hybrid", "method": {"name": "small strains in a hybrid, starting from the crystal as relaxed in r²SCANh", "program": "dft", "run_in": "r²SCANh", "as_run": ["The DFT code strained the relaxed crystal in r²SCANh. Its stresses are corrected for a coarse k-mesh by runs of r²SCAN."], "in_general": "The crystal is strained slightly along each independent direction, in the hybrid that relaxed it and its own magnetic order. Each cell's atoms are relaxed on a coarse k-mesh, and r²SCAN's change of stress on a fine one corrects for that, except in a magnetic or correlated insulator, or where a strain nearly closes r²SCAN's gap. The moduli are Hill's means at 0 K. The DFT code relaxes the crystal and each strained cell's atoms, and gives the stresses. Our own scripts combine them and fit the constants."}, "notes": ["The DFT code strained the relaxed crystal in r²SCANh. Its stresses are corrected for a coarse k-mesh by runs of r²SCAN."], "values": {"bulk_modulus_in_GPa": 401, "shear_modulus_in_GPa": 412, "Young's_modulus_in_GPa": 921}, "structure": {"cell": {"a": 3.602}, "sites": [["B", "4a", 0, 0, 0], ["N", "4c", 0.25, 0.25, 0.25]], "relaxed_in": "r²SCANh", "starting_structure": "a measured one from the Crystallography Open Database"}, "notes_on_the_results": {"notes": ["Elastic constants in GPa (atoms relaxed under strains of about 1%): C₁₁ = 841, C₁₂ = 181, C₄₄ = 479.", "A polycrystal, by Hill's mean: bulk modulus 401 GPa, shear modulus 412 GPa, Young's modulus 921 GPa, Poisson's ratio 0.12.", "Held at the hybrid's lattice and not its own, and with its atoms relaxed, r²SCAN gives a bulk modulus of 402 GPa and a shear modulus of 409 GPa."]}, "run_times": {"this_calculation": ["r²SCAN relaxation in a fixed cell for the elastic constants, 3 runs (2 atoms, 11×11×11 k-mesh): from 1 s (1 step) to 3 s (3 steps) on 4 vCPUs (AMD EPYC), summing to 7 s.", "r²SCANh relaxation in a fixed cell for the elastic constants, 2 runs (2 atoms, 6×6×6 k-mesh, 1 step): 2 to 5 s each on 16 vCPUs (AMD EPYC).", "r²SCAN single point for the elastic constants, 4 runs (2 atoms): from 1 s (6×6×6 k-mesh) to 1 s (11×11×11 k-mesh) on 4 vCPUs (AMD EPYC), summing to 4 s.", "Together these used 2.6 vCPU-minutes."]}}